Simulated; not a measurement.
{"formula": "InAlWO6", "space_group": "P-31c", "property": "relaxed structure and formation energy", "method": {"name": "r²SCAN", "program": "dft", "known_error": "On oxides and halides in our tests, it missed measured formation enthalpies by 0.07 eV per atom and volumes by 1% on average. Its competing phases and elements may have used any of our builds. Put on one zero, their energies agreed within 0.13 meV per atom in nine of ten, but about one magnetic run in fifty ended in another state."}, "notes": ["A learned potential took the relaxation's first steps, and DFT finished it. No distortion of lower symmetry was looked for, except any that an order of spins or orbitals brings, so the crystal may be unstable against one.", "The values with spin–orbit coupling rest on a further run, with no atom moved. All the others leave it out.", "The hull is built from a list of measured and predicted phases of these elements, in the same method. Most of those were relaxed by a learned potential and then loosely by DFT, which in a few left the potential's cell as it was.", "In our tests the cohesive energies of 22 transition metals missed by 0.4 eV per atom on average, and a compound carries its elements' errors in proportion.", "Our list of phases has no other structure of this formula, so none was compared.", "In a wide-gap oxide of Ti, V, Nb, Ta, Mo or W, the gap in r²SCAN is typically 0 to 15% below the measured edge of absorption, by our tests."], "values": {"formation_energy_eV_per_atom": -2.449, "energy_above_hull_meV_per_atom": 12, "cohesive_energy_eV_per_atom": 5.89, "band_gap_eV": 3.06, "gap_is_direct": false, "least_direct_gap_eV": 3.3, "density_g_per_cm3": 7.09, "volume_Å3_per_atom": 10.97, "magnetic_order": "none", "formation_energy_with_spin_orbit_eV_per_atom": -2.442, "band_gap_with_spin_orbit_eV": 3.04, "least_direct_gap_with_spin_orbit_eV": 3.27, "dimensions_of_bonding": 3, "is_polar": false, "nearest_neighbours_Å": {"Al–O": 1.9, "W–O": 1.91, "In–O": 2.19}, "neighbours": {"In": "6 O at 2.19 Å [InO₆ octahedron]", "Al": "6 O at 1.90 Å [AlO₆ octahedron, angles 82 to 93°]", "W": "6 O at 1.91 Å [WO₆ octahedron, angles 82 to 94°]", "O": "1 Al at 1.90 Å, 1 W at 1.91 Å (Al–O–W 98°) and 1 In at 2.19 Å"}, "shortest_distances_of_other_pairs_Å": {"Al–W": 2.88, "In–Al": 3.68, "In–W": 3.68}, "lowest_mixture_of_other_formulas": [{"formula": "In2WO6", "space_group": "Pbcn", "share_of_atoms": 0.5, "formation_energy_eV_per_atom": -2.057, "structure_is_by_analogy": true}, {"formula": "Al2O3", "space_group": "R-3c", "share_of_atoms": 0.278, "formation_energy_eV_per_atom": -3.308, "structure_is_from": "the Materials Project"}, {"formula": "WO3", "space_group": "Pbcn", "share_of_atoms": 0.222, "formation_energy_eV_per_atom": -2.313, "structure_is_from": "the Materials Project"}], "energy_above_that_mixture_meV_per_atom": 12}, "structure": {"cell": {"a": 4.982, "c": 9.185}, "sites": [["In", "2b", 0, 0, 0], ["Al", "2c", "1/3", "2/3", 0.25], ["W", "2d", "2/3", "1/3", 0.25], ["O", "12i", 0.0027, 0.36, 0.1375]], "relaxed_in": "r²SCAN", "before_relaxation": {"source": "a calculated one from the Alexandria database", "space_group": "P-31c", "cell": {"a": 5.061, "c": 9.306}, "sites": [["In", "2b", 0, 0, 0], ["Al", "2c", "1/3", "2/3", 0.25], ["W", "2d", "2/3", "1/3", 0.25], ["O", "12i", 0.0046, 0.3608, 0.1375]]}}, "notes_on_the_results": {"notes": ["Through its 6 O, In shares corners with 6 Al and 6 W. Through its 6 O, Al shares edges with 3 W, and corners with 6 In. Through its 6 O, W shares edges with 3 Al, and corners with 6 In.", "The formation energy is relative to tetragonal In, fcc Al, bcc W and O₂ molecules.", "No moments survive from a start with parallel spins.", "The band gap is indirect, from a point near k = (0.25, 0, 0) to a point near k = (0.33, 0.33, 0.39). The least direct gap lies at a point near k = (0.29, 0.29, 0.48). Here k is in the reciprocal axes of the conventional cell."]}, "run_times": {"relaxation_and_ground_state": ["The learned potential PET-MAD, first guess at the structure, which DFT may not use (18 atoms): 10 s on 4 vCPUs (AMD EPYC).", "r²SCAN single point, 3 runs (18 atoms): from 7 s (48 k-points) to 14 s (256 k-points) on 4 vCPUs (AMD EPYC), summing to 32 s.", "r²SCAN relaxation (18 atoms, 75 k-points, 6 steps): 12 s on 4 vCPUs (AMD EPYC).", "r²SCAN single point with band energies (18 atoms, 75 k-points, bands at 56 k-points): 6 s on 16 vCPUs (AMD EPYC).", "r²SCAN single point with band energies, 2 runs (18 atoms, 75 k-points): 9 s (bands at 15 k-points) and 14 s (bands at 36 k-points) on 4 vCPUs (AMD EPYC).", "r²SCAN+SOC single point with band energies (18 atoms, 48 k-points, bands at 12 k-points): 9 s on 16 vCPUs (AMD EPYC).", "Together these used 9.1 vCPU-minutes."]}}